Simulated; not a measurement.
{"formula": "BaNiO2", "space_group": "Cmcm", "property": "relaxed structure and formation energy", "method": {"name": "r²SCAN", "program": "dft", "known_error": "On oxides and halides in our tests, it missed measured formation enthalpies by 0.07 eV per atom and volumes by 1% on average. Its competing phases and elements may have used one too. Put on one zero, their energies agreed within 0.13 meV per atom in nine of ten, but about one magnetic run in fifty ended in another state."}, "notes": ["A learned potential took the relaxation's first steps, and DFT finished it. No distortion of lower symmetry was looked for, except any that an order of spins or orbitals brings, so the crystal may be unstable against one.", "The hull is built from a list of measured and predicted phases of these elements, in the same method. Most of those were relaxed by a learned potential and then loosely by DFT, which in a few left the potential's cell as it was.", "In our tests the cohesive energies of 22 transition metals missed by 0.4 eV per atom on average, and a compound carries its elements' errors in proportion.", "The formation energy is relative to bcc Ba, ferromagnetic fcc Ni and O₂ molecules."], "structure": {"cell": {"a": 5.707, "b": 9.254, "c": 4.75}, "sites": [["Ba", "4c", 0, 0.3449, 0.25], ["Ni", "4a", 0, 0, 0], ["O", "8g", 0.2192, 0.0795, 0.25]], "relaxed_in": "r²SCAN", "before_relaxation": {"source": "a calculated one from the Materials Project", "space_group": "Cmcm", "cell": {"a": 5.822, "b": 9.324, "c": 4.782}, "sites": [["Ba", "4c", 0, 0.3462, 0.25], ["Ni", "4a", 0, 0, 0], ["O", "8g", 0.2195, 0.0813, 0.25]]}}, "values": {"formation_energy_eV_per_atom": -2.063, "energy_above_hull_meV_per_atom": 0, "cohesive_energy_eV_per_atom": 5.16, "band_gap_eV": 0.85, "gap_is_direct": true, "least_direct_gap_eV": 0.85, "density_g_per_cm3": 6.04, "volume_Å3_per_atom": 15.68, "magnetic_order": "none", "dimensions_of_bonding": 3, "is_polar": false, "nearest_neighbours_Å": {"Ni–O": 1.88, "Ba–O": 2.7}, "neighbours": {"Ba": "8 O (2 at 2.70, 2 at 2.76 and 4 at 2.95 Å) [distorted BaO₈ cube]", "Ni": "4 O at 1.88 Å and 2 Ni at 2.38 Å [NiO₄ square, angles 84 to 96°]", "O": "2 Ni at 1.88 Å (79° apart) and 4 Ba (1 at 2.70, 1 at 2.76 and 2 at 2.95 Å)"}, "shortest_distances_of_other_pairs_Å": {"Ba–Ni": 3.41, "Ba–Ba": 3.73}, "lowest_mixture_of_other_formulas": [{"formula": "Ba2NiO3", "space_group": "Immm", "share_of_atoms": 0.75, "formation_energy_eV_per_atom": -2.255, "structure_is_by_analogy": true}, {"formula": "NiO", "space_group": "Fm-3m", "share_of_atoms": 0.25, "formation_energy_eV_per_atom": -1.167, "structure_is_from": "the Materials Project"}], "energy_above_that_mixture_meV_per_atom": -80}, "measured": ["Measured: volume 15.58 Å³/atom (diffraction).", "Measured: volume 15.66 Å³/atom (diffraction)."], "notes_on_the_results": {"notes": ["Through its 8 O, Ba shares faces with 2 Ba, edges with 6 Ba and 6 Ni, and corners with 4 Ba and 4 Ni. Through its 4 O, Ni shares edges with 6 Ba and 2 Ni, and corners with 4 Ba.", "Learned potentials relaxed some other structures of this formula and put them higher, and DFT didn't calculate them. The nearest is in space group P3_121, and is estimated to lie about 140 meV per atom higher.", "The relaxed crystal is itself among the listed phases, one from the Materials Project, and the Materials Project or the COD lists a sample in its space group.", "No lower state came from starting with parallel or opposed spins.", "The band gap is direct, at Γ.", "At its size, the gap in r²SCAN is typically 20 to 40% too narrow, by our tests, and can be under half the real one."]}, "run_times": {"relaxation_and_ground_state": ["r²SCAN single point, 12 runs: from 4 s (8 atoms, 90 k-points, light settings) to 27 s (16 atoms, 75 k-points, spin-polarised, light settings) on 4 vCPUs, summing to 2.8 min.", "r²SCAN relaxation (8 atoms, 150 k-points, 6 steps): 13 s on 4 vCPUs (Intel Xeon).", "r²SCAN single point with band energies, 2 runs (8 atoms, 216 k-points): 8 s (bands at 4 k-points) and 16 s (bands at 173 k-points) on 4 vCPUs (AMD EPYC).", "Together these used 14 vCPU-minutes."]}}